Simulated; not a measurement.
{"formula": "Ta3NbPt", "space_group": "P2_1/m", "property": "plasma frequency and Fermi velocity", "method": {"name": "r²SCAN", "program": "The DFT code and BoltzTraP2 26.3.1", "known_error": "In our tests on 28 metals, its plasma frequencies missed the measured ones by 13% in the median and were mostly too high, most of all in the magnets Fe and FeSn, at 1.7 and 2.6 times the measured."}, "notes": ["BoltzTraP2 interpolated the bands from 820 irreducible k-points. The sums over the Fermi surface are at 300 K, without spin–orbit coupling. The plasma frequency is Drude's, unscreened. All electrons are taken to have one mean free path λ, which isn't calculated. Correlations that make electrons heavier are left out."], "values": {"plasma_frequency_eV": 4.14, "rms_fermi_velocity_1e5_m_per_s": 4.24, "resistivity_times_mean_free_path_1e-16_ohm_m2": 13.2, "lowest_plasma_frequency_eV": 3.42, "highest_plasma_frequency_eV": 4.89, "resistivity_times_mean_free_path_along_best_axis_1e-16_ohm_m2": 9.78, "resistivity_times_mean_free_path_along_worst_axis_1e-16_ohm_m2": 18.4}, "structure": {"cell": {"a": 7.122, "b": 3.377, "c": 7.215, "beta": 90.51}, "sites": [["Ta", "2e", 0.1488, 0.25, 0.0482], ["Ta", "2e", 0.3464, 0.25, 0.4462], ["Ta", "2e", 0.7522, 0.25, 0.2599], ["Nb", "2e", 0.5497, 0.25, 0.8482], ["Pt", "2e", 0.9484, 0.25, 0.6622]], "relaxed_in": "r²SCAN", "starting_structure": "a calculated one from the Alexandria database"}, "ground_state": {"method": "r²SCAN", "program": "dft", "energy_above_hull_meV_per_atom": 76, "magnetic_order": "none"}, "notes_on_the_results": {"notes": ["The plasma frequency is 4.89 eV along b, 3.99 at 4° from [101] and 3.42 at 5° from [10−1], with a root mean square of 4.14. On their own k-mesh, these sums have 0.63 states per eV and atom at the Fermi level.", "The resistivity times λ is 9.78 × 10⁻¹⁶ Ω m² along b, 14.2 at 2° from [101] and 18.4 at 3° from [10−1], with a harmonic mean of 13.2."]}, "run_times": {"this_property": ["r²SCAN single point with band energies, 5 runs (10 atoms, 252 k-points): from 15 s (bands at 126 k-points) to 24 s (bands at 820 k-points) on 16 vCPUs (AMD EPYC), summing to 95 s.", "BoltzTraP2, band interpolation and Boltzmann transport, 3 runs (10 atoms, 10 bands): from 4 s (126 irreducible k-points) to 6 s (820 irreducible k-points) on 4 vCPUs (AMD EPYC), summing to 14 s.", "Together these used 26 vCPU-minutes."]}}